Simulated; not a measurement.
{"series": "Permittivity and gap: rutile TiO₂ with n times 1 Mg for Ti and 1 interstitial Mg, in the lowest arrangement found, stress-free", "what_changes": "the share", "about": "These values are gathered from the members' own records, and the series may have further members that aren't given here. A pair of members is compared in the methods that have both. The methods disagree on it if two put it in opposite orders, each by more than any stated margin, and it's otherwise too close to tell if one is within that margin. Signs are counted likewise. A percentage is null where the mean size is within the margin. Agreement between methods doesn't show that they're right.", "quantities": [{"quantity": "1000 over the mean static permittivity", "methods_and_checks": [{"for": ["n = 0"], "about": "DFT in VASP at 0 K, in small ordered cells, from structures that the learned potential PET-MAD proposed. Each functional has its own relaxations. A ferroelectric cell's permittivity is that of one frozen domain. So a dopant or strain that makes it more polar can lower it here, and yet raise it at room temperature, by bringing the Curie point nearer. No such permittivity has a check against measurements. Of the checks against measurements that bear on such cells, r²SCAN+rVV10 passed 1 and missed 2, as the members' records say. Undoped rutile TiO₂ is much too soft here. Its permittivity in r²SCAN+rVV10 is about 270 along a and 440 along c, against a measured 90 and 167 at room temperature, and 115 and 251 at 4 K (Samara and Peercy). So it probably turns polar too readily with strain or dopants. In PBEsol even the stress-free crystal distorts, by its vibration at (½, ½, ¼), which the real one doesn't."}, {"for": ["n = 1 in 16 formula units, Ti₁₅Mg₂O₃₂", "n = 1 in 8 formula units, Ti₇Mg₂O₁₆"], "about": "DFT in VASP at 0 K, in small ordered cells, from structures that the learned potential PET-MAD proposed. Each functional has its own relaxations. A ferroelectric cell's permittivity is that of one frozen domain. So a dopant or strain that makes it more polar can lower it here, and yet raise it at room temperature, by bringing the Curie point nearer. No such permittivity has a check against measurements. Of the checks against measurements that bear on such cells, r²SCAN+rVV10 passed 1 and missed 3, as the members' records say. It missed the check of changes with doping and alloying. A doped cell is one arrangement in one shape of cell, either of which can decide the sign of a change. Undoped rutile TiO₂ is much too soft here. Its permittivity in r²SCAN+rVV10 is about 270 along a and 440 along c, against a measured 90 and 167 at room temperature, and 115 and 251 at 4 K (Samara and Peercy). So it probably turns polar too readily with strain or dopants. In PBEsol even the stress-free crystal distorts, by its vibration at (½, ½, ¼), which the real one doesn't."}], "members": [{"member": "n = 0", "note": "Its own record lists a doubt.", "r²SCAN+rVV10": 3.1, "PBEsol": 2.1, "LDA": 4.1}, {"member": "n = 1 in 16 formula units, Ti₁₅Mg₂O₃₂", "note": "By formal charges, its ions' shifts give a polarisation in µC/cm² of 2.3 in r²SCAN+rVV10, 3.3 in PBEsol and 1.7 in the LDA. Its own record lists a doubt.", "r²SCAN+rVV10": 14.4, "PBEsol": 13.5, "LDA": 14.3}, {"member": "n = 1 in 8 formula units, Ti₇Mg₂O₁₆", "note": "By formal charges, its ions' shifts give a polarisation in µC/cm² of 18.5 in r²SCAN+rVV10, 9.9 in PBEsol and 17.1 in the LDA. The rutile cell ends in another form in PBEsol than in r²SCAN+rVV10 and the LDA, so their values are for different structures, in which some distances differ by about 1.0 Å or more, even at one volume. Its own record lists a doubt.", "r²SCAN+rVV10": 10.3, "PBEsol": 26.3, "LDA": 12.5}], "agreement": {"margin": 0.4, "all methods": {"on_each_member's_sign": {"agree": 3, "disagree": 0}, "on_each_pair's_order": {"agree": 2, "disagree": 1}}, "PBEsol against r²SCAN+rVV10": {"on_each_member's_sign": {"agree": 3, "disagree": 0}, "on_each_pair's_order": {"agree": 2, "disagree": 1}, "mean_difference": 4.7, "mean_absolute_difference_as_percent_of_the_mean_size": 64.4, "mean_absolute_difference_in_changes_between_members_as_percent_of_their_mean_size": 150.4}, "LDA against r²SCAN+rVV10": {"on_each_member's_sign": {"agree": 3, "disagree": 0}, "on_each_pair's_order": {"agree": 3, "disagree": 0}, "mean_difference": 1.03, "mean_absolute_difference_as_percent_of_the_mean_size": 11.9, "mean_absolute_difference_in_changes_between_members_as_percent_of_their_mean_size": 20.4}}}, {"quantity": "the permittivity between fields of ±1 MV/cm along the most polarisable axis", "methods_and_checks": [{"for": ["n = 0"], "about": "DFT in VASP at 0 K, in small ordered cells, from structures that the learned potential PET-MAD proposed. Each functional has its own relaxations. Of the checks against measurements that bear on such cells, r²SCAN+rVV10 passed none and missed 1, as the members' records say."}, {"for": ["n = 1 in 16 formula units, Ti₁₅Mg₂O₃₂", "n = 1 in 8 formula units, Ti₇Mg₂O₁₆"], "about": "DFT in VASP at 0 K, in small ordered cells, from structures that the learned potential PET-MAD proposed. Each functional has its own relaxations. Of the checks against measurements that bear on such cells, r²SCAN+rVV10 passed none and missed 1, as the members' records say. A doped cell is one arrangement in one shape of cell, either of which can decide the sign of a change."}], "members": [{"member": "n = 0", "note": "Its own record lists a doubt.", "r²SCAN+rVV10": 304.0, "PBEsol": 415.0, "LDA": 272.0}, {"member": "n = 1 in 16 formula units, Ti₁₅Mg₂O₃₂", "note": "Its own record lists a doubt.", "r²SCAN+rVV10": 83.2, "PBEsol": 89.3, "LDA": 85.3}, {"member": "n = 1 in 8 formula units, Ti₇Mg₂O₁₆", "note": "The rutile cell ends in another form in PBEsol than in r²SCAN+rVV10 and the LDA, so their values are for different structures, in which some distances differ by about 1.0 Å or more, even at one volume. Its own record lists a doubt.", "r²SCAN+rVV10": 119.0, "PBEsol": 54.0, "LDA": 101.0}], "agreement": {"margin": 8.2, "all methods": {"on_each_member's_sign": {"agree": 3, "disagree": 0}, "on_each_pair's_order": {"agree": 2, "disagree": 1}}, "PBEsol against r²SCAN+rVV10": {"on_each_member's_sign": {"agree": 3, "disagree": 0}, "on_each_pair's_order": {"agree": 2, "disagree": 1}, "mean_difference": 17.4, "mean_absolute_difference_as_percent_of_the_mean_size": 36.0, "mean_absolute_difference_in_changes_between_members_as_percent_of_their_mean_size": 79.7}, "LDA against r²SCAN+rVV10": {"on_each_member's_sign": {"agree": 3, "disagree": 0}, "on_each_pair's_order": {"agree": 3, "disagree": 0}, "mean_difference": -16.0, "mean_absolute_difference_as_percent_of_the_mean_size": 10.3, "mean_absolute_difference_in_changes_between_members_as_percent_of_their_mean_size": 15.4}}}, {"quantity": "the gap, in eV", "methods_and_checks": [{"for": ["n = 0"], "about": "DFT in VASP at 0 K, in small ordered cells, from structures that the learned potential PET-MAD proposed. Each functional has its own relaxations, but for the hybrids and any G₀W₀, which are on the r²SCAN+rVV10 structures. Of the checks against measurements that bear on such cells, HSE06 passed 1 and missed none, as the members' records say."}, {"for": ["n = 1 in 16 formula units, Ti₁₅Mg₂O₃₂", "n = 1 in 8 formula units, Ti₇Mg₂O₁₆"], "about": "DFT in VASP at 0 K, in small ordered cells, from structures that the learned potential PET-MAD proposed. Each functional has its own relaxations, but for the hybrids and any G₀W₀, which are on the r²SCAN+rVV10 structures. Of the checks against measurements that bear on such cells, HSE06 passed 1 and missed none, as the members' records say. A doped cell is one arrangement in one shape of cell, either of which can decide the sign of a change."}], "members": [{"member": "n = 0", "note": "Its own record lists a doubt.", "r²SCAN+rVV10": 2.21, "PBEsol": 1.87, "LDA": 1.84, "HSE06": 3.4, "dielectric-dependent hybrid": 3.0, "G₀W₀": 3.56}, {"member": "n = 1 in 16 formula units, Ti₁₅Mg₂O₃₂", "note": "Its own record lists a doubt.", "r²SCAN+rVV10": 2.44, "PBEsol": 2.12, "LDA": 2.05, "HSE06": 3.64, "dielectric-dependent hybrid": 3.45}, {"member": "n = 1 in 8 formula units, Ti₇Mg₂O₁₆", "note": "The rutile cell ends in another form in PBEsol than in r²SCAN+rVV10 and the LDA, so their values are for different structures, in which some distances differ by about 1.0 Å or more, even at one volume. Its own record lists a doubt.", "r²SCAN+rVV10": 2.72, "PBEsol": 2.71, "LDA": 2.3, "HSE06": 3.93, "dielectric-dependent hybrid": 3.78}], "agreement": {"margin": 0.02, "all methods": {"on_each_member's_sign": {"agree": 3, "disagree": 0}, "on_each_pair's_order": {"agree": 3, "disagree": 0}}, "PBEsol against r²SCAN+rVV10": {"on_each_member's_sign": {"agree": 3, "disagree": 0}, "on_each_pair's_order": {"agree": 3, "disagree": 0}, "mean_difference": -0.223, "mean_absolute_difference_as_percent_of_the_mean_size": 9.1, "mean_absolute_difference_in_changes_between_members_as_percent_of_their_mean_size": 64.7}, "LDA against r²SCAN+rVV10": {"on_each_member's_sign": {"agree": 3, "disagree": 0}, "on_each_pair's_order": {"agree": 3, "disagree": 0}, "mean_difference": -0.393, "mean_absolute_difference_as_percent_of_the_mean_size": 16.0, "mean_absolute_difference_in_changes_between_members_as_percent_of_their_mean_size": 9.8}, "HSE06 against r²SCAN+rVV10": {"on_each_member's_sign": {"agree": 3, "disagree": 0}, "on_each_pair's_order": {"agree": 3, "disagree": 0}, "mean_difference": 1.2, "mean_absolute_difference_as_percent_of_the_mean_size": 48.8, "mean_absolute_difference_in_changes_between_members_as_percent_of_their_mean_size": 3.9}, "dielectric-dependent hybrid against r²SCAN+rVV10": {"on_each_member's_sign": {"agree": 3, "disagree": 0}, "on_each_pair's_order": {"agree": 3, "disagree": 0}, "mean_difference": 0.953, "mean_absolute_difference_as_percent_of_the_mean_size": 38.8, "mean_absolute_difference_in_changes_between_members_as_percent_of_their_mean_size": 52.9}}}]}